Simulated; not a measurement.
{"material": "amorphous Y₀.₈Al₀.₂O₁.₅ on SiGe", "family": "amorphous insulators on silicon, germanium and other cubic channels", "design": {"channel": "SiGe", "host": "Y", "guest": "Al", "share": 0.2, "nitrogen": 0}, "what": "one cell of amorphous Y₀.₈Al₀.₂O₁.₅", "formula": "Al8Y32O60", "method": "Quenched from the melt with the learned potential PET-MAD, which also gave the vibrations, and relaxed with its cell in r²SCAN (our DFT code). The gap with vibrations is from one snapshot, so its difference from the gap at rest is noisy. A gap is at Γ. It passes over one filled level for every 20 anions, and up to as many empty ones that are spread over fewer than ten atoms. The optical permittivity is from r²SCAN in VASP.", "check_against_measurements": {"summary": "This method failed its check, against internal photoemission from one group on 12 channels and photoemission from seven groups on silicon. Between channels, a change in the insulator's conduction edge over the channel's valence edge was 0.68 eV off (root mean square), where 0.5 was allowed and predicting no change gives 0.70. A change of insulator was 0.69 eV off for electrons, against 0.64, and 0.87 for holes, against 0.92. Without silica, both were about twice as far off as predicting no change. Against internal photoemission, the conduction edges of insulators other than silica lay 0.5 eV too low on silicon, on average, and 0.5 eV too high on germanium. Barriers for holes were 0.7 eV too high on average, and Al₂O₃'s and HfO₂'s on silicon 0.9 to 2.3 eV too high. Nine of the alloy channels weren't compared, SiGe among them. The channel's gap, which the barrier for electrons subtracts, is unchecked, as are the density, the permittivity and the bonds.", "properties": {}}, "caveats": ["By our own rule, a cell is partly crystallised if its cations' strongest Bragg peak is over half a perfect crystal's. Glassy ones have 0.15 to 0.4 of it, and some lie between.", "The hybrid's gaps of these glasses can miss those of real films by about 2 eV either way. Silica's is 9.9 eV against a measured 8.9 (Afanas'ev and Stesmans, 2000)."], "quench_ps": 13.8, "partly_crystallised": false, "density_g_cm3": 4.629, "optical_permittivity_zz": 3.593, "gap_ev": {"r2scan": 4.127, "hse06": 5.117, "dielectric_dependent_pbe0": 6.109, "dielectric_dependent_pbe0_with_vibrations": 6.064}, "cations": {"Al": {"anions_around": 4.0, "median_bond_angstrom": 1.76}, "Y": {"anions_around": 6.312, "median_bond_angstrom": 2.29}}, "largest_force_left_ev_angstrom": 0.027, "structure_from_learned_potential": {"lattice_angstrom": [[11.407, 0.0, 0.0], [0.0, 11.407, 0.0], [0.0, 0.0, 11.407]], "sites_fractional": [["O", 0.0097, 0.6601, 0.9892], ["Y", 0.4763, 0.4828, 0.5754], ["O", 0.1444, 0.6335, 0.7128], ["O", 0.1705, 0.8571, 0.924], ["Y", 0.8015, 0.7656, 0.5905], ["Y", 0.3648, 0.2765, 0.3264], ["O", 0.4901, 0.9415, 0.5919], ["Y", 0.0016, 0.5586, 0.5994], ["O", 0.5872, 0.1596, 0.7082], ["O", 0.6067, 0.289, 0.9209], ["Y", 0.2152, 0.0163, 0.8154], ["O", 0.567, 0.412, 0.1249], ["Y", 0.4301, 0.2372, 0.7972], ["O", 0.4887, 0.6418, 0.0462], ["O", 0.9692, 0.0206, 0.4096], ["Al", 0.5505, 0.7077, 0.779], ["Y", 0.9284, 0.0348, 0.6066], ["Y", 0.3106, 0.9663, 0.2426], ["O", 0.0782, 0.51, 0.1746], ["Y", 0.6222, 0.214, 0.5293], ["O", 0.4445, 0.6558, 0.4795], ["O", 0.7483, 0.0476, 0.8708], ["Y", 0.9454, 0.3636, 0.0959], ["Al", 0.3029, 0.1801, 0.0168], ["O", 0.907, 0.846, 0.8946], ["O", 0.9873, 0.8456, 0.5877], ["O", 0.6812, 0.5447, 0.2738], ["O", 0.5386, 0.8323, 0.8771], ["O", 0.6497, 0.4012, 0.5262], ["Y", 0.5416, 0.2219, 0.0903], ["Y", 0.6111, 0.963, 0.7393], ["O", 0.4707, 0.9823, 0.3594], ["Al", 0.1128, 0.5527, 0.0283], ["O", 0.8524, 0.6224, 0.4589], ["O", 0.0803, 0.4209, 0.957], ["O", 0.3864, 0.3061, 0.9872], ["O", 0.2565, 0.1147, 0.3907], ["O", 0.7025, 0.0892, 0.4011], ["O", 0.7457, 0.8448, 0.4056], ["Y", 0.7771, 0.7114, 0.2717], ["Y", 0.7864, 0.4482, 0.4079], ["Y", 0.8207, 0.6564, 0.9255], ["Al", 0.0628, 0.0932, 0.0983], ["O", 0.2503, 0.5944, 0.9745], ["O", 0.7934, 0.4942, 0.0391], ["O", 0.37, 0.086, 0.9116], ["Y", 0.1751, 0.5081, 0.3364], ["O", 0.3993, 0.6655, 0.7654], ["Y", 0.3238, 0.9974, 0.5358], ["Y", 0.0524, 0.7874, 0.773], ["O", 0.7629, 0.7632, 0.0841], ["O", 0.2248, 0.8803, 0.6732], ["O", 0.2355, 0.3171, 0.7771], ["O", 0.2499, 0.8577, 0.4116], ["O", 0.9435, 0.8194, 0.2538], ["O", 0.0578, 0.1933, 0.5717], ["O", 0.1212, 0.6478, 0.4603], ["Y", 0.539, 0.4783, 0.9384], ["Al", 0.7119, 0.446, 0.1584], ["O", 0.1538, 0.1504, 0.9842], ["O", 0.1287, 0.9771, 0.1768], ["O", 0.9383, 0.0172, 0.0479], ["Al", 0.5816, 0.0727, 0.3053], ["O", 0.1862, 0.3344, 0.3977], ["O", 0.0244, 0.2086, 0.19], ["Y", 0.0583, 0.2761, 0.8451], ["O", 0.6461, 0.6051, 0.8447], ["Al", 0.9466, 0.2995, 0.5916], ["Y", 0.2771, 0.7026, 0.5788], ["O", 0.6381, 0.0252, 0.1689], ["Y", 0.7491, 0.2268, 0.8199], ["O", 0.4283, 0.2928, 0.5171], ["O", 0.3536, 0.47, 0.2881], ["O", 0.5788, 0.758, 0.2608], ["Y", 0.4927, 0.586, 0.2263], ["O", 0.6189, 0.7528, 0.6481], ["O", 0.3019, 0.1254, 0.6744], ["Y", 0.2669, 0.5053, 0.7967], ["O", 0.5439, 0.221, 0.2918], ["Y", 0.823, 0.9876, 0.293], ["O", 0.2817, 0.4883, 0.5915], ["O", 0.3536, 0.1507, 0.1595], ["O", 0.9555, 0.3937, 0.4725], ["O", 0.806, 0.3527, 0.2345], ["O", 0.7705, 0.948, 0.6445], ["Y", 0.0797, 0.1775, 0.37], ["Y", 0.5836, 0.8432, 0.0833], ["Y", 0.3456, 0.7584, 0.9518], ["Y", 0.0603, 0.8316, 0.4089], ["O", 0.3894, 0.8643, 0.1048], ["Al", 0.8907, 0.9996, 0.8996], ["O", 0.8969, 0.661, 0.7272], ["O", 0.0052, 0.0496, 0.7951], ["O", 0.8201, 0.2178, 0.6234], ["O", 0.8954, 0.2564, 0.941], ["Y", 0.0154, 0.8352, 0.0688], ["Y", 0.2399, 0.2917, 0.5855], ["O", 0.4561, 0.4296, 0.7648], ["Y", 0.5496, 0.82, 0.4525], ["O", 0.9903, 0.3917, 0.7043]]}, "structure_after_r2scan": {"lattice_angstrom": [[11.379, -0.347, 0.253], [-0.347, 11.515, 0.111], [0.253, 0.111, 11.024]], "sites_fractional": [["O", 0.0058, 0.6667, 0.9864], ["Y", 0.5015, 0.4999, 0.5715], ["O", 0.1469, 0.619, 0.7265], ["O", 0.1741, 0.8683, 0.9352], ["Y", 0.8009, 0.7444, 0.6038], ["Y", 0.3845, 0.3009, 0.3068], ["O", 0.4836, 0.9106, 0.6097], ["Y", 0.0042, 0.5447, 0.6215], ["O", 0.5929, 0.1677, 0.6894], ["O", 0.6041, 0.2905, 0.9095], ["Y", 0.2175, 0.0304, 0.8184], ["O", 0.5446, 0.3882, 0.1444], ["Y", 0.4431, 0.2527, 0.7786], ["O", 0.4892, 0.6481, 0.0566], ["O", 0.9728, 0.0063, 0.4217], ["Al", 0.5484, 0.7032, 0.7744], ["Y", 0.9176, 0.0235, 0.6161], ["Y", 0.3112, 0.9741, 0.2414], ["O", 0.0474, 0.508, 0.1801], ["Y", 0.6296, 0.2209, 0.4984], ["O", 0.4439, 0.6635, 0.4532], ["O", 0.7651, 0.0613, 0.8415], ["Y", 0.9235, 0.3589, 0.1042], ["Al", 0.299, 0.2166, 0.0095], ["O", 0.912, 0.858, 0.8847], ["O", 0.9823, 0.8418, 0.6065], ["O", 0.6628, 0.5424, 0.2988], ["O", 0.544, 0.8329, 0.867], ["O", 0.6747, 0.4023, 0.5432], ["Y", 0.5457, 0.1985, 0.0796], ["Y", 0.6069, 0.98, 0.7401], ["O", 0.4682, 0.9647, 0.3629], ["Al", 0.0965, 0.5557, 0.0299], ["O", 0.8783, 0.6277, 0.4655], ["O", 0.0683, 0.4258, 0.9532], ["O", 0.3635, 0.3517, 0.9611], ["O", 0.2847, 0.119, 0.3967], ["O", 0.7006, 0.0602, 0.3893], ["O", 0.7673, 0.8285, 0.4103], ["Y", 0.7792, 0.7069, 0.2649], ["Y", 0.8064, 0.459, 0.4154], ["Y", 0.815, 0.6543, 0.9322], ["Al", 0.0545, 0.1076, 0.1028], ["O", 0.2403, 0.6004, 0.9859], ["O", 0.7671, 0.4968, 0.0564], ["O", 0.3766, 0.1183, 0.9152], ["Y", 0.153, 0.4922, 0.3399], ["O", 0.3943, 0.6668, 0.7722], ["Y", 0.3317, 0.9852, 0.535], ["Y", 0.0627, 0.7798, 0.7797], ["O", 0.7746, 0.7763, 0.0811], ["O", 0.2213, 0.8824, 0.6836], ["O", 0.2257, 0.3111, 0.7641], ["O", 0.2331, 0.8671, 0.4039], ["O", 0.954, 0.8125, 0.252], ["O", 0.0638, 0.1902, 0.5643], ["O", 0.1286, 0.6366, 0.4711], ["Y", 0.5353, 0.4774, 0.955], ["Al", 0.6845, 0.4386, 0.1841], ["O", 0.1513, 0.1679, 0.9859], ["O", 0.1277, 0.0126, 0.1945], ["O", 0.9332, 0.0195, 0.0558], ["Al", 0.5814, 0.0556, 0.2962], ["O", 0.1971, 0.3201, 0.3825], ["O", 0.0032, 0.2109, 0.2018], ["Y", 0.0488, 0.2739, 0.8439], ["O", 0.6433, 0.6174, 0.8547], ["Al", 0.9514, 0.2867, 0.5722], ["Y", 0.2854, 0.686, 0.5801], ["O", 0.6147, 0.0293, 0.1411], ["Y", 0.7577, 0.2482, 0.7958], ["O", 0.4483, 0.3154, 0.5045], ["O", 0.3353, 0.4857, 0.2794], ["O", 0.5975, 0.7722, 0.2605], ["Y", 0.4782, 0.6112, 0.2522], ["O", 0.609, 0.6913, 0.6236], ["O", 0.3204, 0.1256, 0.6669], ["Y", 0.2765, 0.4929, 0.8124], ["O", 0.5486, 0.2014, 0.2975], ["Y", 0.8429, 0.9793, 0.2956], ["O", 0.2996, 0.4896, 0.5946], ["O", 0.3549, 0.1779, 0.1498], ["O", 0.9798, 0.404, 0.4688], ["O", 0.7831, 0.3507, 0.2537], ["O", 0.7494, 0.9209, 0.6375], ["Y", 0.1036, 0.1502, 0.3615], ["Y", 0.5867, 0.8388, 0.075], ["Y", 0.3419, 0.7597, 0.9535], ["Y", 0.05, 0.809, 0.4216], ["O", 0.3912, 0.8645, 0.1076], ["Al", 0.8931, 0.009, 0.9], ["O", 0.8968, 0.6459, 0.741], ["O", 0.014, 0.0688, 0.7992], ["O", 0.8206, 0.1993, 0.5838], ["O", 0.8786, 0.2547, 0.9486], ["Y", 0.0114, 0.841, 0.0634], ["Y", 0.2558, 0.2847, 0.5706], ["O", 0.472, 0.4444, 0.761], ["Y", 0.5704, 0.8238, 0.4595], ["O", 0.9432, 0.3634, 0.7088]]}, "run_times": ["r²SCAN and HSE06 on the channel's crystal in our DFT code (8 atoms): 40 s on 16 vCPUs (AMD EPYC).", "melt, quench and vibrations of the glass with PET-MAD, 6 runs (100 atoms): 1,628 to 1,835 s each on 4 vCPUs (AMD EPYC, Intel Xeon).", "r²SCAN relaxation of the glass in our DFT code, 6 runs (100 atoms): 88 to 340 s each on 16 vCPUs (AMD EPYC, Intel Xeon).", "levels of the glass in our DFT code, once with HSE06 and twice with dielectric-dependent PBE0, 6 runs (100 atoms): 212 to 380 s each on 16 vCPUs (AMD EPYC, Intel Xeon).", "melt and quench of the insulator on the channel with PET-MAD, 10 runs (229 atoms): 735 to 2,636 s each on 16 vCPUs (AMD EPYC, Intel Xeon).", "r²SCAN relaxation of the stack in our DFT code, 10 runs (229 atoms): 164 to 574 s each on 16 vCPUs (AMD EPYC, Intel Xeon)."]}